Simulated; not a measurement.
{"formula": "ZrAl2", "space_group": "P6_3/mmc", "property": "Raman spectrum", "method": {"name": "harmonic modes at Γ, from force constants by perturbation theory in r²SCAN", "program": "The DFT code, with our own scripts for the modes and their symmetries", "known_error": "In our tests on 8 metals, half of 23 measured Raman lines were met within 2.1%, but three were 13 to 15% off."}, "notes": ["The lines' areas aren't calculated.", "The k-points can move a metal's low modes far: in our tests a denser mesh raised one by half in one metal, and made a large imaginary one real in another."], "caution": "Some of these results are doubtful; see the notes after them.", "structure": {"cell": {"a": 5.283, "c": 8.728}, "sites": [["Zr", "4f", "1/3", "2/3", 0.0646], ["Al", "2a", 0, 0, 0], ["Al", "6h", 0.8292, 0.6584, 0.25]], "relaxed_in": "r²SCAN", "starting_structure": "a calculated one from the Materials Project"}, "values": {"lines_allowed_by_symmetry": 7, "strongest_line_cm-1": null, "strongest_line_percent_of_area": null, "strongest_line_efficiency_1e-9_per_cm_per_sr": null, "total_efficiency_1e-9_per_cm_per_sr": null, "lines": [{"frequency_cm-1": 157, "symmetry": "E2g", "kinetic_energy_and_motion": "Zr 67%, Al 33%"}, {"frequency_cm-1": 170, "symmetry": "E1g", "kinetic_energy_and_motion": "Zr 100%"}, {"frequency_cm-1": 183, "symmetry": "A1g", "kinetic_energy_and_motion": "Zr 100%"}, {"frequency_cm-1": 208, "symmetry": "E2g", "kinetic_energy_and_motion": "Al 68%, Zr 32%"}, {"frequency_cm-1": 249, "symmetry": "E1g", "kinetic_energy_and_motion": "Al 100%"}, {"frequency_cm-1": 359, "symmetry": "E2g", "kinetic_energy_and_motion": "Al 100%"}, {"frequency_cm-1": 471, "symmetry": "A1g", "kinetic_energy_and_motion": "Al 100%"}], "optical_modes_by_where_symmetry_allows_them": {"Raman": "2A1g + 2E1g + 3E2g", "infrared": "2A2u + 3E1u", "neither Raman nor infrared": "A2g + 2B1g + B1u + 3B2u + 3E2u"}}, "ground_state": {"method": "r²SCAN", "program": "dft", "energy_above_hull_meV_per_atom": 0, "magnetic_order": "none"}, "notes_on_the_results": {"notes": ["In r²SCAN the crystal has no gap, so any laser would be in resonance.", "A separate calculation of its harmonic spectrum, by frozen waves, found no imaginary mode at its own wavevectors.", "The remaining notes are on the crystal's structure and ground state.", "Learned potentials relaxed some other structures of this formula and put them higher, and DFT didn't calculate them, so one may still be lower."]}, "run_times": {"this_property": ["r²SCAN DFPT Γ-point phonons with their ground state (12 atoms, 600 k-points): 4.3 min on 16 vCPUs (AMD EPYC)."]}}